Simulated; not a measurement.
{"formula": "Cu2MoO4", "space_group": "Fd-3m", "property": "infrared spectrum", "method": {"name": "r²SCAN, from the harmonic vibrations at Γ and the Born charges", "program": "dft", "known_error": "In our tests of r²SCAN on 200 measured infrared and Raman lines of 41 crystals, half of the frequencies were within 1.6% and nine in ten within 7%, soft ones worst, but no intensity was compared with a measurement."}, "notes": ["By symmetry, the optical modes are A1g + Eg + 3T2g, seen in Raman spectra alone; 4T1u, seen in infrared spectra alone; and 2A2u + 2Eu + T1g + 2T2u, seen in neither.", "Only a few kinds of bond are examined in naming a mode's motion, so it may also stretch others.", "The lines are at their harmonic, transverse frequencies. Stability away from Γ wasn't calculated. Intensities are areas, averaged over directions and for a mole of the formula as it's written. A relative one has the largest as 100, and is null where symmetry forbids the line. Only the main shares of the kinetic energy are given.", "The remaining notes are on the crystal's structure and ground state.", "r²SCAN binds monovalent Cu in oxides too weakly against divalent Cu and the metal, by about 0.1 eV for each Cu atom in our test against measurement. So it makes Cu₂O unstable against CuO and Cu, though the real one is stable.", "r²SCAN puts Cu's and Ag's filled d levels too high, so such a compound's gap is typically 0.8 to 1.5 eV too narrow, and can close."], "values": {"infrared_active_lines": 4, "strongest_line_cm-1": 716, "its_intensity_km_per_mol": 2464, "total_intensity_km_per_mol": 2751, "highest_polar_longitudinal_frequency_cm-1": 748, "lines": [{"frequency_cm-1": 87, "symmetry": "T1g", "relative_intensity": null, "raman_active": false, "kinetic_energy": "O 100%", "motion": "turns MoO₄ groups"}, {"frequency_cm-1": 87, "symmetry": "T2u", "relative_intensity": null, "raman_active": false, "kinetic_energy": "Cu 98%"}, {"frequency_cm-1": 90, "symmetry": "T1u", "relative_intensity": 1, "raman_active": false, "kinetic_energy": "Cu 81%, Mo 15%"}, {"frequency_cm-1": 98, "symmetry": "T2g", "relative_intensity": null, "raman_active": true, "kinetic_energy": "Mo 69%, O 31%", "motion": "shifts MoO₄ groups"}, {"frequency_cm-1": 117, "symmetry": "Eu", "relative_intensity": null, "raman_active": false, "kinetic_energy": "Cu 100%"}, {"frequency_cm-1": 149, "symmetry": "A2u", "relative_intensity": null, "raman_active": false, "kinetic_energy": "Cu 100%"}, {"frequency_cm-1": 158, "symmetry": "T1u", "relative_intensity": 9, "raman_active": false, "kinetic_energy": "Cu 65%, O 27%", "motion": "stretches Cu–O"}, {"frequency_cm-1": 227, "symmetry": "Eg", "relative_intensity": null, "raman_active": true, "kinetic_energy": "O 100%", "motion": "bends MoO₄ groups"}, {"frequency_cm-1": 249, "symmetry": "T1u", "relative_intensity": 2, "raman_active": false, "kinetic_energy": "O 68%, Mo 22%", "motion": "bends MoO₄ groups"}, {"frequency_cm-1": 253, "symmetry": "T2u", "relative_intensity": null, "raman_active": false, "kinetic_energy": "O 98%", "motion": "turns MoO₄ groups"}, {"frequency_cm-1": 352, "symmetry": "T2g", "relative_intensity": null, "raman_active": true, "kinetic_energy": "O 93%", "motion": "bends MoO₄ groups"}, {"frequency_cm-1": 376, "symmetry": "Eu", "relative_intensity": null, "raman_active": false, "kinetic_energy": "O 100%", "motion": "bends MoO₄ groups"}, {"frequency_cm-1": 687, "symmetry": "T2g", "relative_intensity": null, "raman_active": true, "kinetic_energy": "O 76%, Mo 24%", "motion": "stretches Mo–O antisymmetrically"}, {"frequency_cm-1": 716, "symmetry": "T1u", "relative_intensity": 100, "raman_active": false, "kinetic_energy": "O 79%, Mo 21%", "motion": "stretches Mo–O antisymmetrically"}, {"frequency_cm-1": 729, "symmetry": "A2u", "relative_intensity": null, "raman_active": false, "kinetic_energy": "O 100%", "motion": "stretches Mo–O symmetrically"}, {"frequency_cm-1": 738, "symmetry": "A1g", "relative_intensity": null, "raman_active": true, "kinetic_energy": "O 100%", "motion": "stretches Mo–O symmetrically"}]}, "structure": {"origin_choice": 2, "cell": {"a": 8.577}, "sites": [["Cu", "16c", 0, 0, 0], ["Mo", "8b", 0.375, 0.375, 0.375], ["O", "32e", 0.2531, 0.2531, 0.2531]], "relaxed_in": "r²SCAN", "starting_structure": "a calculated one from the Open Quantum Materials Database"}, "ground_state": {"method": "r²SCAN", "program": "dft", "energy_above_hull_meV_per_atom": 104, "magnetic_order": "none"}, "notes_on_the_results": {"notes": ["The Born charges, as means over directions and each element's atoms, are 0.96 for Cu, 3.50 for Mo and −1.36 for O. A line's dipole needn't follow from the mean Born charges, since their principal values run from −2.97 to −0.55 for O. A flat surface's strongest phonon polariton, at which the permittivity is −1, lies at 745 cm⁻¹."]}, "run_times": {"this_property": ["r²SCAN DFPT Γ-point phonons, permittivity and Born charges with their ground state (14 atoms, 5×5×5 k-mesh, further k-points of its own for the field's response): 28 s on 16 vCPUs (AMD EPYC)."]}}